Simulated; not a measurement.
{"formula": "Li3Tl3CrBr8", "space_group": "C2/m", "property": "band gap", "method": {"name": "HSE06, without phonons or spin–orbit coupling, but for the values that name the coupling", "program": "dft", "known_error": "In our tests on 44 magnetic insulators of 3d metals, HSE06 missed the measured gap, mostly an edge of absorption, by 0.7 eV on average, and was usually too wide."}, "notes": ["That is with the moments along c, and is only an estimate, since a magnet's band edges may be other states in the two methods.", "The remaining notes are on the crystal's structure and ground state.", "r²SCAN+U+rVV10 can choose the wrong magnetic order, or give one to a crystal that really has none.", "With a U, an order of the d orbitals can distort a crystal far more than it really does."], "caution": "The crystal's structure or ground state is in some doubt; see the notes after the results.", "values": {"band_gap_eV": 2.25, "gap_type": "direct", "valence_top_at": "Γ", "conduction_bottom_at": "Γ", "least_direct_gap_eV": 2.25, "band_gap_with_spin_orbit_eV": 2.23, "sizes_of_the_largest_moments_within_atomic_spheres_μB": {"Cr": 3.6}}, "structure": {"cell": {"a": 14.031, "b": 7.847, "c": 8.962, "beta": 121.69}, "sites": [["Li", "2a", 0, 0, 0], ["Li", "4e", 0.25, 0.25, 0], ["Tl", "2d", 0, 0.5, 0.5], ["Tl", "4f", 0.25, 0.25, 0.5], ["Cr", "2b", 0, 0.5, 0], ["Br", "4i", 0.2324, 0, 0.1949], ["Br", "4i", 0.2503, 0, 0.7899], ["Br", "8j", 0.0156, 0.2626, 0.8134]], "relaxed_in": "r²SCAN+U+rVV10 (U = 1 eV on Cr)", "starting_structure": "a calculated one from the Alexandria database"}, "ground_state": {"method": "r²SCAN+U+rVV10", "program": "dft", "energy_above_hull_meV_per_atom": 49, "band_gap_eV": 1.2, "band_gap_with_spin_orbit_eV": 1.18, "magnetic_order": "ferromagnetic", "kind_of_order_is_decided_in_this_method": false}, "notes_on_the_results": {"notes": ["Both edges belong to the majority spin.", "The gap with spin–orbit coupling is HSE06's, less the 0.02 eV that the coupling takes from the gap in r²SCAN+U+rVV10 on this structure.", "The remaining notes are on the crystal's structure and ground state.", "The crystal's relaxation began in space group R-3m with 15 atoms in the primitive cell, and didn't keep that symmetry.", "The magnetic order is undecided, since the lowest states are too close to rank with confidence.", "The gap depends on the order: in r²SCAN+U+rVV10 and on the same k-points, another state, with opposed spins and no net moment, has a gap that is 0.09 eV wider."]}, "run_times": {"this_property": ["HSE06 single point with band energies (15 atoms, 3×3×3 k-mesh, bands at 7 k-points, spin-polarised): 58 s on 16 vCPUs (Intel Xeon)."]}}